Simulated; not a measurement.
{"title": "A matched pair for the selective deposition of HfO₂: Hf(NMe₂)₄, with aniline as the inhibitor, on W(110) and on chlorinated HfO₂", "precursor": "Hf(NMe₂)₄ [tetrakis(dimethylamido)hafnium]", "inhibitor": "aniline", "co-reactant": "H₂O [water]", "series": ["Selective deposition: Hf(NMe₂)₄ [tetrakis(dimethylamido)hafnium], after aniline, on two surfaces. The first is bare W(110), and the second is each member in turn"], "method": "Plane-wave PAW DFT, on periodic slabs. Learned potentials quenched any glass and proposed the poses and paths, and r²SCAN+rVV10 refined the lowest, so it gives the structures, bond lengths and charges. The other functionals' energies are single points on those structures, with hybrids only where the slab has a gap. A lower pose or path may exist, and only a few sorts of first reaction were searched. On a layer those were up to three sorts at what is left of the surface, and one attack on the inhibitor.", "known_errors": "Such calculations failed our test of whether they predict a measured selectivity. A kinetic rule, which we fixed beforehand, turned their energies into a call of growth on one surface, on the other, or with no selectivity. It was right for 22 of 50 published cases (44%), where always saying “no selectivity” is right for 25. Of the 25 selective cases it got 6 and had 3 backwards, and it called 9 of the other 25 selective. Where all the functionals agreed it was right for 19 of 38. On 24 further cases it got 11, as does that same guess. This tests the slabs, the energies and that rule together, and says nothing of any one energy's accuracy. The simpler comparisons of rates that are given here weren't tested themselves, and neither they nor the methods' agreement should be read as a forecast of whether or where a film grows. Each surface is one small, ideal patch, which is taken to stay as it is. A rate is that of the most reactive site that was found, however scarce, so a face with few such sites can seem as reactive as one with many. Steps, grain boundaries, dirt, later reactions, the precursor's decomposition in the gas and the growth of nuclei are left out, so a ratio of first steps' rates isn't a film's selectivity. This method's transition states missed our check against measurements: r²SCAN+rVV10 put 18 of 19, mostly of small molecules on silicon and metals, lower against the gas than experiments do, and was off by 0.38 eV on average (76% of their mean size, or 3.7 decades in a rate at 250 °C), and rev-vdW-DF2 by 0.30 eV (59%). A second check judged r²SCAN+rVV10's mean errors by pass marks that we fixed beforehand. Its measurements are mostly of small molecules, and its desorptions mostly of weakly bound ones, near 200 K. The 55 free-energy barriers to desorption from metals were 22% off, mostly too high, which passes, but is no better than guessing one value for all (rev-vdW-DF2 was 30% off, mostly too low, and misses). Without Au and Ag r²SCAN+rVV10's error is 32%, which would miss. The 31 on bare oxides and graphite were 18% off, which passes (rev-vdW-DF2 was 29% off, and misses). The 20 prefactors of desorption were 1.5 decades off, mostly too high, which only just passes, but is no better than guessing one value for all. The 16 free-energy barriers to a first reaction on metals were 26% off, mostly too low, which misses (rev-vdW-DF2 was 26% off, mostly too low, and misses). The 14 free-energy barriers to a layer's decomposition on metals were 51% off, mostly too high, which misses, and is no better than guessing one value for all (rev-vdW-DF2 was 50% off, and misses). The worst was four times too high, in a perfect layer that left its fragments no free site, and 3 more layers gave no value. The 10 chances that a precursor reacts at a collision were 4.2 decades off, too high in 8, which misses, and is no better than guessing one value for all (rev-vdW-DF2 was 4.0 decades off, too high in 8, and misses). About half of those references are our estimates from the dose that saturates a face, whereas the calculation is for its best site. The 12 chances that H₂ or CH₄ reacts at a collision with a metal were 1.6 decades off, too high in 12, which passes (rev-vdW-DF2 was 1.0 decades off, too high in 10, and passes). The 43 full layers' densities were 27% off, which misses. On metals the outcome was right for 42 of 43 molecules that react on heating, and 18 of 27 that leave whole, which misses. Another 5 of its slowest cases hadn't ended. No rate was checked for a precursor of Mo, Ru or Hf, on a native oxide, or for any precursor on a layer.", "definitions": "Energies are electronic ones, in eV, with no zero-point term. A binding energy, a top and a reaction energy count from the surface and the molecule apart, and are negative where they lie lower. A reaction's top is its highest saddle, or what stands in for one, and its products may lie higher still. Its barrier is that top above the whole molecule's bound state, as it's given. No barrier was searched between that state and the gas or a path's start, so the desorption barrier is taken as the binding's size. A reaction's values are those of the site where its path was followed, and its product may lie lower at another. A table of the fastest reaction's rates takes each method's own fastest at each temperature. But on a layer each reaction's way in from the gas was followed too, and gives the top where it's the harder step. A layer's loss counts from the intact layer, with any co-reactant apart. It's that of one of the better-held molecules, so a weaker one may go sooner, and the last ones later. A method that has no value for it is given r²SCAN+rVV10's in the fates. Those and the uptakes are a freshly dosed layer's, before any co-reactant. A star marks what is bound to the surface, and ·H a molecule or ligand that has taken up a hydrogen.", "rates": {"about": "Rates are by transition-state theory, from each named method's energies on r²SCAN+rVV10's structures, with a value for each temperature. The spread is the range of the methods' logarithms. rev-vdW-DF2 and optB88-vdW are close kin, so their agreement shows little. Gases are ideal, with their translation, rigid rotation, symmetry number and spin. Calculated vibrations are r²SCAN+rVV10's harmonic ones, of the whole molecule and of the surface's light atoms that it engages. A small imaginary one counts as real, and any under 50 cm⁻¹ is raised to that. Estimated vibrations come from a rule of ours, which turns a gas's rigid motions into soft vibrations and is fitted to calculated ones, so their prefactors are only typical ones. On 919 calculated states, most of them outside that fit, it misses the free energy's thermal part by 12% on average (about 13-fold in a rate at 280 °C), and by far more with bulky ligands, so it's shifted to match a like calculated state where there is one. For a bulky precursor that is bonded or reacting on an insulator's layer, that shift instead comes from fits of ours to how tightly its structure is held, made on about 4,000 calculated states. With each face left out in turn, they miss those states' thermal part by 5% on average (about threefold in a rate at 250 °C). They're less sure in the most crowded states, and at a top that is no saddle. On a conductor's layer the same fits are used, and are less sure, since they were made on insulators. They're corrected there by half of their mean miss on the clean face, for that precursor or else for others. Every site is taken to cover 0.2 nm², to match the calculated one, to ignore its neighbours and to trap each molecule that strikes it while it's empty. Desorption follows from that by detailed balance. “At once” marks a constant over kT/h, about 10¹³ s⁻¹, where this theory fails and no spread is given. A reaction's rate is how fast an unreacted site is converted for good, if that were its only reaction. A product can fall back until its by-product leaves, or until a further step uses it up, which is assumed to take a second. Only the time that a site spends unreacted is counted, so a rate can exceed that step's. A layer's group that leaves as a molecule counts as lost only once it's in the gas. An H atom that splits off an arriving molecule on a metal is assumed not to return. The rate includes the wait for a molecule, so it can't exceed the collisions, and methods that all reach that limit may still differ on the barrier. Tunnelling, other conformers and a weakly bound molecule's free gliding are left out, so the spread isn't the whole error. These are single steps on an ideal face, and not rates of growth.", "celsius": [150, 250, 350], "pressures_Pa": {"precursor": 10, "inhibitor": 100, "co-reactant": 100}}, "surfaces": {"W(110)": {"is": "bare W(110)", "work_function_eV": {"r²SCAN+rVV10": 4.99}}, "chlorinated HfO₂": {"is": "chlorinated monoclinic HfO₂(-111), with 2.3 terminal Cl and 6.9 bridging Cl per nm²", "note": "Its Cl are crowded, as close as about 3 Å, so taking one off also releases strain.", "slab's_band_edges_from_the_vacuum_eV": {"r²SCAN+rVV10": {"highest_filled": -7.85, "lowest_empty": -4.2}, "HSE06-D3(BJ)": {"highest_filled": -8.45, "lowest_empty": -3.81}}}}, "precursor_on_the_clean_surfaces": {"W(110)": {"cell": "1.13 nm², 64 atoms before the gas, 3×3 k-points and 510 eV", "whole_molecule": {"held_by": "3 bonds between its Hf and the face's W and 3 bonds between its N and the face's W", "shortest_distances_Å": {"its Hf to the face's W": 2.97, "its N to the face's W": 2.3}, "its_most_stretched_bond": "Hf–N, by 7%", "bader_charge_of_the_bound_molecule_e": -0.37, "binding_energy_eV": {"r²SCAN+rVV10": -4.02, "rev-vdW-DF2": -3.41, "optB88-vdW": -3.36, "spread": "0.66 eV (16%)"}, "vibrations": "calculated", "desorption": {"log10_prefactor_per_second_at_250_C": 23.8, "log10_rate_constant_per_second": {"r²SCAN+rVV10": [-23.7, -14.6, -8.5], "rev-vdW-DF2": [-16.6, -8.8, -3.6], "optB88-vdW": [-15.9, -8.3, -3.2], "spread": [7.8, 6.3, 5.3]}}}, "fastest_reaction_by_r²SCAN+rVV10_at_250_C": {"equation": "Hf(NMe₂)₄ → C₈H₂₃HfN₄* + H*, by C–H scission", "sort": "scission of one of its C–H bonds", "lengths_at_its_top_Å": {"C–H, parting": 1.48}, "bader_charge_of_the_gas's_atoms_at_its_end_e": -1.24, "barrier_eV": {"r²SCAN+rVV10": 0.4, "rev-vdW-DF2": 0.37, "optB88-vdW": 0.44, "spread": "0.07 eV (18%)"}, "top_eV": {"r²SCAN+rVV10": -3.62, "rev-vdW-DF2": -3.04, "optB88-vdW": -2.92, "spread": "0.70 eV (19%)"}, "reaction_energy_eV": {"r²SCAN+rVV10": -4.89, "rev-vdW-DF2": -4.13, "optB88-vdW": -3.96, "spread": "0.93 eV (19%)"}, "vibrations": "calculated", "log10_prefactor_per_second_at_250_C": 13.2}, "log10_rate_of_the_fastest_reaction_per_site_per_second": {"r²SCAN+rVV10": [4.1, 4.1, 4.0], "rev-vdW-DF2": [4.1, 4.1, 4.0], "optB88-vdW": [4.1, 4.1, 4.0], "spread": [0.0, 0.0, 0.0]}, "other_reactions": [{"equation": "Hf(NMe₂)₄ → Hf(NMe₂)₃* + NMe₂*", "doubts": ["Some of these results are doubtful; see the notes after them."], "r²SCAN+rVV10": {"top_eV": -3.58, "reaction_energy_eV": -4.24}, "notes_on_the_results": {"doubts": ["At 250 °C its product mostly falls back.", "One of its bonds parts where no saddle was located, so its saddle is that of another stage."]}}]}, "chlorinated HfO₂": {"cell": "1.31 nm², 120 atoms before the gas, 1×1 k-points and 540 eV", "whole_molecule": {"held_by": "no bond or hydrogen bond, going by distances", "shortest_distances_Å": {"its H to the face's Cl": 2.72}, "bader_charge_of_the_bound_molecule_e": 0.04, "binding_energy_eV": {"r²SCAN+rVV10": -0.73, "rev-vdW-DF2": -0.64, "optB88-vdW": -0.94, "HSE06-D3(BJ)": -0.92, "spread": "0.30 eV (41%)"}, "vibrations": "calculated", "desorption": {"log10_rate_constant_per_second": {"r²SCAN+rVV10": [11.9, "at once", "at once"], "rev-vdW-DF2": ["at once", "at once", "at once"], "optB88-vdW": [9.4, 11.4, 12.6], "HSE06-D3(BJ)": [9.6, 11.5, 12.7]}}}, "fastest_reaction_by_r²SCAN+rVV10_at_250_C": {"equation": "Cl* + Hf(NMe₂)₄ → NMe₂* + HfCl(NMe₂)₃", "doubts": ["Some of these results are doubtful; see the notes after them."], "sort": "a swap of its NMe₂ for the face's Cl", "lengths_at_its_top_Å": {"Hf–N, parting": 3.21, "Hf–Cl, forming": 2.57, "N–Hf, forming": 2.1}, "barrier_eV": {"r²SCAN+rVV10": 1.4, "rev-vdW-DF2": 1.34, "optB88-vdW": 1.29, "HSE06-D3(BJ)": 1.54, "spread": "0.25 eV (18%)"}, "top_eV": {"r²SCAN+rVV10": 0.67, "rev-vdW-DF2": 0.7, "optB88-vdW": 0.36, "HSE06-D3(BJ)": 0.62, "spread": "0.34 eV (51%)"}, "reaction_energy_with_the_by_product_in_the_gas_eV": {"r²SCAN+rVV10": -0.1, "rev-vdW-DF2": -0.06, "optB88-vdW": -0.11, "HSE06-D3(BJ)": -0.04, "spread": "0.07 eV (70%)"}, "desorption_barrier_of_the_by_product_eV": {"r²SCAN+rVV10": 0.62, "rev-vdW-DF2": 0.55, "optB88-vdW": 0.79, "HSE06-D3(BJ)": 0.81, "spread": "0.26 eV (42%)"}, "vibrations": "calculated", "log10_prefactor_per_second_at_250_C": 9.7, "notes_on_the_results": {"doubts": ["Another proposed path, which might be lower, came to nothing in DFT."]}}, "log10_rate_of_the_fastest_reaction_per_site_per_second": {"r²SCAN+rVV10": [-15.6, -13.7, -12.4], "rev-vdW-DF2": [-15.9, -14.0, -12.7], "optB88-vdW": [-11.8, -10.7, -9.9], "HSE06-D3(BJ)": [-14.9, -13.2, -12.0], "spread": [4.1, 3.3, 2.8]}}}, "inhibitor_on_the_clean_surfaces": {"W(110)": {"cell": "1.13 nm², 64 atoms before the gas, 3×3 k-points and 510 eV", "whole_molecule": {"held_by": "10 bonds between its C and the face's W and 1 bond between its N and the face's W", "shortest_distances_Å": {"its C to the face's W": 2.19, "its N to the face's W": 2.28}, "its_most_stretched_bond": "C–C, by 6%", "bader_charge_of_the_bound_molecule_e": -1.12, "binding_energy_eV": {"r²SCAN+rVV10": -3.68, "rev-vdW-DF2": -3.2, "optB88-vdW": -2.91, "spread": "0.77 eV (21%)"}, "vibrations": "calculated", "desorption": {"log10_prefactor_per_second_at_250_C": 19.5, "log10_rate_constant_per_second": {"r²SCAN+rVV10": [-24.6, -16.1, -10.4], "rev-vdW-DF2": [-18.8, -11.5, -6.5], "optB88-vdW": [-15.3, -8.7, -4.2], "spread": [9.3, 7.4, 6.2]}}}, "fastest_reaction_by_r²SCAN+rVV10_at_250_C": {"equation": "aniline → NHPh* + H*, by N–H scission", "doubts": ["Some of these results are doubtful; see the notes after them."], "sort": "scission of its N–H bond", "lengths_at_its_top_Å": {"N–H, parting": 1.38}, "bader_charge_of_the_gas's_atoms_at_its_end_e": -1.82, "barrier_eV": {"r²SCAN+rVV10": 0.92, "rev-vdW-DF2": 0.89, "optB88-vdW": 0.91, "spread": "0.03 eV (3%)"}, "top_eV": {"r²SCAN+rVV10": -2.77, "rev-vdW-DF2": -2.31, "optB88-vdW": -2.0, "spread": "0.77 eV (28%)"}, "reaction_energy_eV": {"r²SCAN+rVV10": -3.94, "rev-vdW-DF2": -3.4, "optB88-vdW": -3.14, "spread": "0.80 eV (20%)"}, "vibrations": "calculated", "log10_prefactor_per_second_at_250_C": 13.5, "notes_on_the_results": {"doubts": ["By r²SCAN+rVV10 at 250 °C its H could return within a second, so its rate holds only if that H is carried off.", "Its reaction energy is that of a lower form of the product, to which no way was calculated."]}}, "log10_rate_of_the_fastest_reaction_per_site_per_second": {"r²SCAN+rVV10": [4.4, 5.3, 5.3], "rev-vdW-DF2": [4.8, 5.3, 5.3], "optB88-vdW": [4.5, 5.3, 5.3], "spread": [0.4, 0.0, 0.0]}, "other_reactions": [{"equation": "aniline → C₆H₆N* + H*, by C–H scission", "r²SCAN+rVV10": {"top_eV": -2.75, "reaction_energy_eV": -3.82}}]}, "chlorinated HfO₂": {"cell": "1.31 nm², 120 atoms before the gas, 1×1 k-points and 540 eV", "whole_molecule": {"held_by": "no bond or hydrogen bond, going by distances", "shortest_distances_Å": {"its N to the face's Hf": 3.46}, "bader_charge_of_the_bound_molecule_e": 0.07, "binding_energy_eV": {"r²SCAN+rVV10": -0.66, "rev-vdW-DF2": -0.6, "optB88-vdW": -0.76, "HSE06-D3(BJ)": -0.76, "ωB97M-V": -0.73, "spread": "0.16 eV (24%)"}, "vibrations": "calculated", "desorption": {"log10_prefactor_per_second_at_250_C": 17.1, "log10_rate_constant_per_second": {"r²SCAN+rVV10": [10.6, 11.9, 12.7], "rev-vdW-DF2": [11.4, 12.5, "at once"], "optB88-vdW": [9.5, 11.0, 11.9], "HSE06-D3(BJ)": [9.5, 11.0, 12.0], "ωB97M-V": [9.8, 11.2, 12.1], "spread": [1.9, 1.5, null]}}}, "fastest_reaction_by_r²SCAN+rVV10_at_250_C": {"equation": "Cl* + aniline → NHPh* + HCl", "doubts": ["Some of these results are doubtful; see the notes after them."], "sort": "condensation of its N–H with the face's Cl", "lengths_at_its_top_Å": {"H–N, parting": 1.07, "H–Cl, forming": 1.83, "N–Hf, forming": 2.38}, "barrier_eV": {"r²SCAN+rVV10": 1.52, "rev-vdW-DF2": 1.5, "optB88-vdW": 1.54, "HSE06-D3(BJ)": 1.44, "ωB97M-V": 1.54, "spread": "0.10 eV (7%)"}, "top_eV": {"r²SCAN+rVV10": 0.86, "rev-vdW-DF2": 0.91, "optB88-vdW": 0.79, "HSE06-D3(BJ)": 0.69, "ωB97M-V": 0.81, "spread": "0.22 eV (26%)"}, "reaction_energy_with_the_by_product_in_the_gas_eV": {"r²SCAN+rVV10": 0.86, "rev-vdW-DF2": 0.81, "optB88-vdW": 0.7, "HSE06-D3(BJ)": 0.78, "ωB97M-V": 0.79, "spread": "0.16 eV (19%)"}, "desorption_barrier_of_the_by_product_eV": {"r²SCAN+rVV10": 0.24, "rev-vdW-DF2": 0.2, "optB88-vdW": 0.26, "HSE06-D3(BJ)": 0.27, "ωB97M-V": 0.24, "spread": "0.07 eV (29%)"}, "vibrations": "calculated", "log10_prefactor_per_second_at_250_C": 11.3, "notes_on_the_results": {"doubts": ["Its saddle is very loose, or another motion's.", "A path with a saddle 0.12 eV lower was passed over, for its poorer product or its other stages."]}}, "log10_rate_of_the_fastest_reaction_per_site_per_second": {"r²SCAN+rVV10": [-11.7, -9.6, -8.1], "rev-vdW-DF2": [-12.2, -10.0, -8.5], "optB88-vdW": [-10.8, -8.9, -7.5], "HSE06-D3(BJ)": [-9.6, -7.9, -6.7], "ωB97M-V": [-11.1, -9.1, -7.7], "spread": [2.6, 2.1, 1.8]}}}, "inhibitor_layers": {"W(110)": {"form": "a layer of C₆H₆N from aniline, held by N–W and C–W bonds (aniline → C₆H₆N* + ½ H₂)", "molecules_in_the_cell": 4, "molecules_per_nm2": 2.7, "height_Å": 3.5, "bonds_to_the_face": {"N–W": {"for_each_molecule": 2.0, "mean_Å": 2.21}, "C–W": {"for_each_molecule": 6.0, "mean_Å": 2.4}}, "share_of_the_face_hidden_from_above": 0.9, "widest_opening_from_above_Å": 1.9, "widest_opening_with_one_missing_Å": 4.2, "energy_of_adding_the_first_eV": {"r²SCAN+rVV10": -3.16, "rev-vdW-DF2": -2.84, "optB88-vdW": -2.62, "spread": "0.54 eV (17%)"}, "loss_by_H₂O": {"equation": "C₆H₆N* + H₂O → aniline + OH*", "doubts": ["Some of these results are doubtful; see the notes after them."], "note": "In r²SCAN+rVV10 its top is crossed far faster than this, and the rate is set by the escape of what leaves.", "vibrations": "calculated", "notes_on_the_results": {"doubts": ["The layer is crowded, in that its weakest molecule gains 1.6 eV less than a lone one in r²SCAN+rVV10. Any one molecule's loss can relieve that, so a fast loss may only thin the layer."]}}}, "chlorinated HfO₂": {"no_layer": "No layer was built, since by r²SCAN+rVV10 the whole molecule leaves within a second even at 100 °C, and no reaction that was found would leave a lasting product within an hour at 1 kPa and up to 400 °C."}}, "precursor_on_a_full_layer": {"W(110)": {"cell": "1.48 nm², with 136 atoms in the slab and its layer, 2×2 k-points and a cutoff of 510 eV", "whole_molecule": {"held_by": "no bond or hydrogen bond, going by distances", "shortest_distances_Å": {"its H to an inhibitor's H": 2.1}, "height_of_its_Hf_above_the_undisturbed_layer's_highest_heavy_atom_Å": 1.7, "bader_charge_of_the_bound_molecule_e": -0.01, "binding_energy_eV": {"r²SCAN+rVV10": -0.97, "rev-vdW-DF2": -0.82, "optB88-vdW": -1.12, "spread": "0.30 eV (31%)"}, "vibrations": "estimated", "desorption": {"log10_prefactor_per_second_at_250_C": 19.1, "log10_rate_constant_per_second": {"r²SCAN+rVV10": [8.8, 10.8, 12.1], "rev-vdW-DF2": [10.6, 12.3, "at once"], "optB88-vdW": [7.1, 9.4, 11.0], "spread": [3.5, 2.9, null]}}}, "fastest_reaction_by_r²SCAN+rVV10_at_250_C": {"equation": "Hf(NMe₂)₄ → C₈H₂₃HfN₄* + H*, by C–H scission", "doubts": ["Some of these results are doubtful; see the notes after them."], "sort": "scission of one of its C–H bonds", "lengths_at_its_top_Å": {"C–H, parting": 1.63}, "barrier_eV": {"r²SCAN+rVV10": 1.0, "rev-vdW-DF2": 1.15, "optB88-vdW": 1.25, "spread": "0.25 eV (25%)"}, "top_eV": {"r²SCAN+rVV10": 0.03, "rev-vdW-DF2": 0.33, "optB88-vdW": 0.13, "spread": "0.30 eV"}, "reaction_energy_eV": {"r²SCAN+rVV10": -0.86, "rev-vdW-DF2": -0.47, "optB88-vdW": -0.64, "spread": "0.39 eV (45%)"}, "vibrations": "estimated", "log10_prefactor_per_second_at_250_C": 11.6, "notes_on_the_results": {"doubts": ["By r²SCAN+rVV10 at 250 °C its H could return within a second, so its rate holds only if that H is carried off.", "Its saddle wasn't followed down to the reactants and the products.", "The search moved inhibitors by up to 1.9 Å across the face, and the energies include that. No barrier to those moves was calculated, so the layer may block more than this shows."]}}, "log10_rate_of_the_fastest_reaction_per_site_per_second": {"r²SCAN+rVV10": [-2.8, -3.0, -3.0], "rev-vdW-DF2": [-6.4, -5.9, -5.5], "optB88-vdW": [-4.0, -4.0, -3.9], "spread": [3.6, 2.9, 2.5]}, "other_reactions": [{"equation": "Hf(NMe₂)₄ → Hf(NMe₂)₃* + NMe₂*", "doubts": ["Some of these results are doubtful; see the notes after them."], "r²SCAN+rVV10": {"top_eV": 0.53, "reaction_energy_eV": -0.54}, "notes_on_the_results": {"doubts": ["At 250 °C its product mostly falls back.", "The search moved inhibitors by up to 2.3 Å across the face, and the energies include that. No barrier to those moves was calculated, so the layer may block more than this shows."]}}, {"equation": "[C₆H₅N]H* + Hf(NMe₂)₄ → [C₆H₅N]Hf(NMe₂)₃* + HNMe₂, where the inhibitor's group is in square brackets", "r²SCAN+rVV10": {"reaction_energy_with_the_by_product_in_the_gas_eV": -0.62}}]}}, "precursor_on_a_layer_with_one_molecule_missing": {"W(110)": {"cell": "1.48 nm², with 123 atoms in the slab and its layer, 2×2 k-points and a cutoff of 510 eV", "whole_molecule": {"held_by": "hydrogen bonding of its N to an inhibitor's H", "shortest_distances_Å": {"its N to an inhibitor's H": 2.35}, "height_of_its_Hf_above_the_undisturbed_layer's_highest_heavy_atom_Å": 2.6, "bader_charge_of_the_bound_molecule_e": -0.05, "binding_energy_eV": {"r²SCAN+rVV10": -1.08, "rev-vdW-DF2": -0.88, "optB88-vdW": -1.17, "spread": "0.29 eV (27%)"}, "vibrations": "estimated", "desorption": {"log10_prefactor_per_second_at_250_C": 19.1, "log10_rate_constant_per_second": {"r²SCAN+rVV10": [7.6, 9.8, 11.3], "rev-vdW-DF2": [10.0, 11.7, 12.9], "optB88-vdW": [6.4, 8.9, 10.5], "spread": [3.6, 2.8, 2.4]}}}, "fastest_reaction_by_r²SCAN+rVV10_at_250_C": {"equation": "[C₆H₅N]H* + Hf(NMe₂)₄ → [C₆H₅N]Hf(NMe₂)₃* + HNMe₂, where the inhibitor's group is in square brackets", "sort": "an attack at the inhibitor's own N–H", "lengths_at_its_top_Å": {"N–H, parting": 1.43, "H–N, forming": 1.23, "Hf–N, forming": 3.92}, "barrier_eV": {"r²SCAN+rVV10": 0.61, "rev-vdW-DF2": 0.56, "optB88-vdW": 0.63, "spread": "0.07 eV (11%)"}, "top_eV": {"r²SCAN+rVV10": -0.47, "rev-vdW-DF2": -0.31, "optB88-vdW": -0.54, "spread": "0.23 eV (49%)"}, "reaction_energy_with_the_by_product_in_the_gas_eV": {"r²SCAN+rVV10": -1.25, "rev-vdW-DF2": -0.98, "optB88-vdW": -1.15, "spread": "0.27 eV (22%)"}, "desorption_barrier_of_the_by_product_eV": "The products lie under 0.1 eV higher apart than where the path ended, which may be a strained state.", "vibrations": "estimated", "log10_prefactor_per_second_at_250_C": 11.6}, "log10_rate_of_the_fastest_reaction_per_site_per_second": {"r²SCAN+rVV10": [2.6, 1.4, 0.6], "rev-vdW-DF2": [0.8, -0.1, -0.6], "optB88-vdW": [3.4, 2.1, 1.2], "spread": [2.6, 2.2, 1.8]}, "other_reactions": [{"equation": "Hf(NMe₂)₄ → C₈H₂₃HfN₄* + H*, by C–H scission", "r²SCAN+rVV10": {"top_eV": -0.4, "reaction_energy_eV": -1.73}}]}}, "comparison": {"about": "These are calculated steps on ideal slabs, and no forecast of whether or where a film grows, even where the methods agree. A rule that we built on such steps called 22 of 50 published cases of selective deposition rightly (44%), where always saying “no selectivity” gets 25. What follows comes from the same states as the rates above. The precursor's uptake is how often an empty site gains it for at least a second. Where the bound molecule stays that long, every collision is assumed to count, less any that a calculated saddle before that state turns back. Otherwise it's the collisions times the chance of its likeliest reaction that leaves its central atom there. It has a range where a product can fall back or carry that atom off, or where the whole molecule, if it ignored its neighbours, would fill most sites but leaves within a second, as the further step that uses that state up takes a second or no time. Where r²SCAN+rVV10 has a by-product leave within that second, its calculated exit is the further step, and gives no range. By our own criterion the inhibitor stays where a lone molecule takes the layer's form within 100 s at 100 Pa, and then can't return to the gas within a second. A form that loses an H to a metal, or an acidic one to a bare metallic nitride's N or a metal's adsorbed O (whose hop to the metal is assumed), stays instead unless it's over 0.2 eV uphill in free energy, with that H adsorbed or gone as H₂ at 0.1 Pa, and always where we lack the H's energy. The layer is then taken to be complete, unless heat removes one of its molecules, or takes one over the top of a scission on a metal (other than a β hydrogen's), within a second, which may only thin it, and the precursor then has no rate. Nor has it where a form that wouldn't last crosses such a top, or loses one of two fragments other than H, sooner than it returns to the gas. Otherwise, where no form stays the surface is taken to be clean, though a few molecules may still break there, and where only another form does, whose layer wasn't calculated, the precursor has no rate. A layer is full by our own cut-off on what a further molecule gains, and a missing molecule's site is as it was before the inhibitor came. Further bonds, cross-links and reactions of a molecule's leftover ligands are left out, and only a few sorts of loss were searched. A form that has given off a by-product is assumed not to return, though on a hydroxylated oxide it might, by taking a neighbouring OH's proton.", "the_inhibitor's_fate": {"W(110)": {"note": "These leave out its decomposition, which has no calculated rate.", "r²SCAN+rVV10": ["stays unless it decomposes", "stays unless it decomposes", "stays unless it decomposes"], "rev-vdW-DF2": ["stays unless it decomposes", "stays unless it decomposes", "stays unless it decomposes"], "optB88-vdW": ["stays unless it decomposes", "stays unless it decomposes", "stays unless it decomposes"]}, "chlorinated HfO₂": {"r²SCAN+rVV10": ["reacts too slowly to stay", "reacts too slowly to stay", "reacts too slowly to stay"], "rev-vdW-DF2": ["reacts too slowly to stay", "reacts too slowly to stay", "reacts too slowly to stay"], "optB88-vdW": ["reacts too slowly to stay", "reacts too slowly to stay", "reacts too slowly to stay"], "HSE06-D3(BJ)": ["reacts too slowly to stay", "reacts too slowly to stay", "reacts too slowly to stay"], "ωB97M-V": ["reacts too slowly to stay", "reacts too slowly to stay", "reacts too slowly to stay"]}}, "at_250_C": {"the inhibitor": "By r²SCAN+rVV10, on W(110) the inhibitor stays unless it decomposes, and on chlorinated HfO₂ it reacts too slowly to stay. On W(110) no rate is given for the layer's loss by heat.", "without the inhibitor": "By r²SCAN+rVV10, on W(110) the precursor binds by 4.0 eV and stays, and is assumed to be taken up at every collision, which is an upper limit, as any barrier on its way in is left out. On chlorinated HfO₂ the precursor soon desorbs, and has no reaction, as far as our few DFT runs show, that leaves its central atom there."}}, "run_times": {"about": "Measured hours of all the calculations that this pair draws on, most of which other records share. A card is a GPU.", "programs": ["dft", "dft", "PET-MAD-S 1.6.0", "simple-dftd3 1.7"], "r²SCAN+rVV10": {"core_hours": 1406.08}, "rev-vdW-DF2": {"core_hours": 141.44}, "optB88-vdW": {"core_hours": 157.84}, "HSE06-D3(BJ)": {"core_hours": 76.82, "card_hours": 0.01}, "ωB97M-V": {"core_hours": 231.85}, "searches, and other runs": {"core_hours": 429.57, "card_hours": 0.25}}}